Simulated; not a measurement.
{"formula": "Ca3Fe2TiO8", "space_group": "P2_1", "property": "band gap and magnetic moments under pressure", "method": {"name": "r²SCAN+U (U = 2.5 eV on Fe and 1.4 eV on Ti), from cells of slightly less and more volume with the shape and atoms relaxed, at 0 K", "program": "dft", "known_error": "In our tests of r²SCAN on nine mostly stiff crystals without moments, the gap's dE/d ln V was on average 1.0 eV from the measured one and its dE/dP 7 meV per GPa, though a soft crystal's error per GPa can be many times that, and those tests say nothing of a magnet's slopes."}, "notes": ["The remaining notes are on the crystal's structure and ground state.", "In our tests on oxides, the gap in r²SCAN with a U missed measured ones by 0.5 eV on average, and was about as often too wide as too narrow.", "r²SCAN+U can choose the wrong magnetic order, or give one to a crystal that really has none."], "caution": "Some of these results are doubtful; see the notes after them.", "structure": {"cell": {"a": 5.52, "b": 5.467, "c": 11.162, "beta": 90.06}, "sites": [["Ca", "2a", 0.2268, -0.0006, 0.1864], ["Ca", "2a", 0.2272, 0, 0.8137], ["Ca", "2a", 0.2287, 0.0655, 0.4993], ["Fe", "2a", 0.2564, 0.531, 0.3283], ["Fe", "2a", 0.3129, 0.4767, 0.9995], ["Ti", "2a", 0.2654, 0.5305, 0.6641], ["O", "2a", 0.0196, 0.8103, 0.3534], ["O", "2a", 0.0295, 0.8042, 0.6457], ["O", "2a", 0.1725, 0.5631, 0.8548], ["O", "2a", 0.1739, 0.5617, 0.1447], ["O", "2a", 0.3394, 0.5133, 0.5022], ["O", "2a", 0.3766, 0.1324, 0.0002], ["O", "2a", 0.4694, 0.2596, 0.7043], ["O", "2a", 0.4767, 0.2526, 0.2968]], "relaxed_in": "r²SCAN+U (U = 2.5 eV on Fe and 1.4 eV on Ti)", "starting_structure": "a calculated one from the Materials Project"}, "values": {"gap_slope_with_pressure_meV_per_GPa": -1.4, "gap_slope_with_log_volume_eV": 0.21, "least_direct_gap_slope_with_log_volume_eV": 0.21, "log_moment_slope_with_log_volume": 0.05, "hydrostatic_bulk_modulus_GPa": 152}, "ground_state": {"method": "r²SCAN+U", "program": "dft", "energy_above_hull_meV_per_atom": 9, "band_gap_eV": 2.56, "magnetic_order": "antiferromagnetic"}, "notes_on_the_results": {"notes": ["With 2% less and more volume (steps of 0.02 in ln V), and the shape and atoms relaxed, in the same magnetic order, the pressure changes by +3.17 and −2.90 GPa, which is a bulk modulus of 152 GPa. Each 1% of volume changes a by 0.28%, b by 0.35% and c by 0.38%, and the angles too.", "The r²SCAN+U gap changes by −7 meV when squeezed and by +1 meV when stretched, so dE/d ln V is 0.21 eV and dE/dP is −1.4 meV per GPa. The two sides differ, so that slope is rough.", "The least direct gap changes by −8 meV when squeezed and by +1 meV when stretched, so its dE/d ln V is 0.21 eV and its dE/dP is −1.4 meV per GPa. The two sides differ, so that slope is rough.", "The integral of the spin density's size, which is 0.67 μB per atom, changes by −0.11% when squeezed and by +0.09% when stretched, so d ln m/d ln V is 0.05.", "A slope of under 1 eV in the volume is within the method's error, so even its sign is unsure.", "The remaining notes are on the crystal's structure and ground state.", "In rougher runs, whose k-points may differ, another magnetic order lies only 2.7 meV per Fe above the one that is given, and has a gap in r²SCAN+U that is about 0.4 eV narrower."]}, "run_times": {"this_property": ["r²SCAN+U relaxation in a fixed cell, 7 runs (56 atoms, 72 k-points, spin-polarised): from 3.4 min (3 steps) to 5.7 min (6 steps) on 16 vCPUs (AMD EPYC), summing to 33 min.", "r²SCAN+U single point with band energies, 3 runs (56 atoms, 72 k-points, bands at 35 k-points, spin-polarised): 2.1 to 2.9 min each on 16 vCPUs (AMD EPYC), summing to 7.5 min.", "Together these used 11 vCPU-hours."]}}